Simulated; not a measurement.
{"formula": "LaIrZn2", "space_group": "Cmcm", "property": "optical response and colour of a metal", "method": {"name": "r²SCAN", "program": "dft", "known_error": "In our tests on 21 metals, its reflectance near 633 nm missed the measured one by 4 percentage points in the median, but by 19 to 28 in copper, TiN and AuAl₂, and in an earlier test by 38 in VN."}, "notes": ["The spectrum is that of independent particles, without local fields or spin–orbit coupling. The free electrons' damping isn't calculated, but taken as 0.1 eV. The transitions between bands are smeared by 0.1 eV, and their lifetimes, which would smooth peaks and dips, are left out.", "A reflectance is a flat surface's at normal incidence, and the colour is that of its mirror reflection in daylight. They and ε are means over polarisations. The film is free-standing and has that mean ε, and the sunlight is AM1.5G. The sphere is far smaller than the wavelength, and a value for a range is a mean over photon energy. The dip is the lowest clear local minimum from 390 to 750 nm, and its place is only rough.", "r²SCAN misplaces the f levels of La, so the transitions from or to them are unreliable.", "The lowest plasmon is taken as the first energy at which ε₁ rises through zero with an ε₂ under 2, or under 5 if that zero is sharp. The strongest peak of energy loss can lie far higher. Over 8 eV ε₁ often grazes zero, so the plasmon can be many eV wide, and another zero could have counted. Its energy hasn't been tested against measurement."], "caution": "The crystal's structure or ground state is in some doubt; see the notes after the results.", "structure": {"cell": {"a": 4.151, "b": 10.057, "c": 7.59}, "sites": [["La", "4c", 0, 0.0636, 0.25], ["Ir", "4c", 0, 0.7893, 0.25], ["Zn", "8f", 0, 0.3427, 0.0523]], "relaxed_in": "r²SCAN", "starting_structure": "a calculated one from the Alexandria database"}, "values": {"unscreened_plasma_energy_of_free_electrons_eV": 3.97, "least_unscreened_plasma_energy_over_polarisations_eV": 2.56, "polarisation_of_plasmon_and_onset": "along a", "lowest_plasmon_eV": 13.14, "interband_onset_eV": null, "reflectance_percent": {"450 nm": 49, "550 nm": 51, "633 nm": 56, "650 nm": 57}, "permittivity_at_633_nm": {"ε1": -2.0, "ε2": 19}, "dip_in_reflectance": {"wavelength_nm": 440, "reflectance_percent": 49}, "interband_ε2": {"0.5 eV": 43, "0.75 eV": 38, "1 eV": 27, "1.25 eV": 21, "1.5 eV": 23, "2 eV": 18, "3 eV": 16, "5 eV": 6.8}, "plasmonic_quality_−ε1/ε2_at_633_nm": 0.11, "colour_CIELAB": {"L*": 77, "a*": 2, "b*": 3, "C*": 4}, "sunlight_absorbed_by_an_opaque_piece_percent": 43, "daylight_through_a_10_nm_film_percent": 27, "width_of_hyperbolic_range_eV": 0.0, "absorption_of_a_small_sphere_in_water_um2_per_um3": {"400 to 700 nm": 15, "700 to 1350 nm": 5.4}, "mean_interband_ε2_from_800_to_2500_nm": 30}, "ground_state": {"method": "r²SCAN", "program": "dft", "energy_above_hull_meV_per_atom": 18, "magnetic_order": "none"}, "notes_on_the_results": {"notes": ["The free electrons' plasma energy is 3.97 eV (4.7 along a, 2.6 along b and 4.3 along c). The plasmon is given for light polarised along a, where the crystal conducts best. That polarisation's ε₁ first rises through zero at 1.23 eV, but with an ε₂ of 22 that is too damped to count as a plasmon. The lowest zero that is sharp, or has little loss, is the plasmon at 13.14 eV.", "For light polarised along a, the ε₂ of the transitions between bands is already over 1 at 0.3 eV, the lowest energy that is looked at, so no onset is given. A clear window, in which it stays under 1 just above the plasmon, is looked for only where the plasmon lies under 5 eV.", "At 633 nm, by axis, ε is −7.0 + 22i along a, 6.3 + 20i along b and −5.3 + 14i along c. Depending on the polarisation, it reflects 62% along a, 50% along b and 57% along c, a contrast of 12 points.", "The absorption of a small sphere of it in water has no strong, clear peak between 0.5 and 5 eV, but rises to 73 μm² per μm³ by 5 eV. The sphere's plasmon needs ε₁ near −3.5 and a small ε₂.", "From 0.58 eV to 3.29 eV, ε₁ is negative for one polarisation and positive for another, and that is the widest of several such stretches. But to count as hyperbolic it has to be larger in size than ε₂ in both, and no such range is 0.05 eV wide. Within that stretch it comes nearest at 1.00 eV, where ε is −12 + 29i along a, 11 + 26i along b and −20 + 29i along c.", "The remaining notes are on the crystal's structure and ground state.", "The crystal lies 18 meV per atom above another structure of this formula, one from Alexandria in space group Pnma."]}, "run_times": {"this_property": ["r²SCAN single point with independent-particle optics (8 atoms, 432 k-points, 80 empty bands): 41 min on 4 vCPUs (AMD EPYC)."]}}